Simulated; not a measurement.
{"material": "amorphous Ta₀.₉La₀.₁O₂.₄ on monolayer MoS₂", "family": "amorphous insulators on monolayer channels", "design": {"channel": "MoS2", "host": "Ta", "guest": "La", "share": 0.1, "nitrogen": 0}, "what": "one cell of amorphous Ta₀.₉La₀.₁O₂.₄", "formula": "La3Ta27O72", "method": "Quenched from the melt with the learned potential PET-MAD, which also gave the vibrations, and relaxed with its cell in r²SCAN (our DFT code). The gap with vibrations is from one snapshot, so its difference from the gap at rest is noisy. A gap is at Γ. It passes over one filled level for every 20 anions, and up to as many empty ones that are spread over fewer than ten atoms. The optical permittivity is from r²SCAN in VASP.", "check_against_measurements": {"summary": "This method failed its check, against 20 barriers for holes by photoemission on MoS₂ and WS₂ of one or more layers. A change of insulator was 1.31 eV off (root mean square), where 0.5 was allowed and predicting no change gives 1.28. The values were 1.0 eV off, and the worst, one each of TiO₂ and ZnO, 2.5 eV. Three changes of channel on silica were 0.95 eV off, against 0.57. Six conduction edges by internal photoemission were from 0.4 eV too low to 1.4 eV too high. These figures are from before hydrogen was tethered to the anions in the melt. The channel's gap, which the barrier for electrons subtracts, is unchecked, as are the density, the permittivity and the bonds.", "properties": {}}, "caveats": ["By our own rule, a cell is partly crystallised if its cations' strongest Bragg peak is over half a perfect crystal's. Glassy ones have 0.15 to 0.4 of it, and some lie between.", "The hybrid's gaps of these glasses can miss those of real films by about 2 eV either way. Silica's is 9.9 eV against a measured 8.9 (Afanas'ev and Stesmans, 2000)."], "quench_ps": 14.1, "partly_crystallised": false, "density_g_cm3": 7.146, "optical_permittivity_zz": 4.0, "gap_ev": {"r2scan": 4.098, "hse06": 5.171, "dielectric_dependent_pbe0": 5.939, "dielectric_dependent_pbe0_with_vibrations": 5.612}, "cations": {"La": {"anions_around": 7.0, "median_bond_angstrom": 2.527}, "Ta": {"anions_around": 5.556, "median_bond_angstrom": 1.957}}, "largest_force_left_ev_angstrom": 0.034, "structure_from_learned_potential": {"lattice_angstrom": [[11.449, 0.0, 0.0], [0.0, 11.449, 0.0], [0.0, 0.0, 11.449]], "sites_fractional": [["O", 0.2919, 0.0377, 0.8275], ["Ta", 0.4232, 0.9297, 0.1797], ["Ta", 0.99, 0.0984, 0.8062], ["O", 0.2647, 0.4378, 0.3388], ["Ta", 0.2653, 0.0842, 0.6571], ["O", 0.8867, 0.812, 0.9852], ["O", 0.692, 0.6871, 0.3487], ["Ta", 0.81, 0.9085, 0.5968], ["O", 0.5517, 0.3524, 0.7798], ["O", 0.0539, 0.8105, 0.3393], ["Ta", 0.5163, 0.1563, 0.2993], ["O", 0.3545, 0.3432, 0.9244], ["O", 0.254, 0.9117, 0.1668], ["O", 0.9131, 0.212, 0.897], ["O", 0.8905, 0.6406, 0.815], ["Ta", 0.5548, 0.7855, 0.9338], ["O", 0.2525, 0.178, 0.5183], ["O", 0.554, 0.618, 0.5558], ["Ta", 0.5849, 0.6903, 0.2296], ["O", 0.6272, 0.3995, 0.5243], ["O", 0.7904, 0.4212, 0.897], ["Ta", 0.6445, 0.406, 0.1485], ["O", 0.5054, 0.5701, 0.3323], ["O", 0.444, 0.6429, 0.1257], ["O", 0.1086, 0.1555, 0.7133], ["O", 0.4241, 0.268, 0.3739], ["O", 0.4284, 0.058, 0.6204], ["O", 0.3853, 0.3902, 0.5871], ["O", 0.4988, 0.1334, 0.9338], ["O", 0.1201, 0.0354, 0.36], ["Ta", 0.8461, 0.6429, 0.6553], ["O", 0.6938, 0.8969, 0.4841], ["Ta", 0.6362, 0.4772, 0.8472], ["O", 0.6436, 0.2463, 0.2439], ["O", 0.2717, 0.6711, 0.2831], ["O", 0.7305, 0.5063, 0.7079], ["O", 0.4843, 0.8248, 0.2839], ["Ta", 0.5536, 0.9691, 0.5582], ["O", 0.8012, 0.5617, 0.5131], ["Ta", 0.9888, 0.6869, 0.9399], ["O", 0.1859, 0.2429, 0.2507], ["O", 0.7214, 0.4371, 0.316], ["O", 0.6031, 0.3932, 0.992], ["O", 0.8074, 0.3438, 0.1255], ["O", 0.9294, 0.3807, 0.6377], ["Ta", 0.8322, 0.2922, 0.2984], ["Ta", 0.1907, 0.0792, 0.2124], ["O", 0.0972, 0.7422, 0.0763], ["O", 0.034, 0.4028, 0.8356], ["Ta", 0.9346, 0.3791, 0.9616], ["Ta", 0.3793, 0.3958, 0.7637], ["O", 0.8787, 0.0114, 0.7214], ["Ta", 0.9632, 0.9906, 0.3151], ["O", 0.8516, 0.9, 0.2176], ["O", 0.2008, 0.9393, 0.6244], ["Ta", 0.3485, 0.1753, 0.9173], ["O", 0.5694, 0.074, 0.424], ["O", 0.9686, 0.5407, 0.0121], ["Ta", 0.2963, 0.3299, 0.4693], ["O", 0.5431, 0.0432, 0.1685], ["O", 0.7382, 0.7641, 0.6719], ["O", 0.9314, 0.786, 0.5963], ["O", 0.028, 0.5962, 0.6313], ["O", 0.3612, 0.0643, 0.2767], ["Ta", 0.3681, 0.5259, 0.2151], ["Ta", 0.1224, 0.7045, 0.2345], ["O", 0.1129, 0.7334, 0.8492], ["O", 0.0479, 0.0256, 0.1567], ["La", 0.6828, 0.1188, 0.8554], ["O", 0.91, 0.9723, 0.4727], ["Ta", 0.6479, 0.5393, 0.4396], ["Ta", 0.4447, 0.6845, 0.657], ["O", 0.8801, 0.1315, 0.288], ["La", 0.1311, 0.7739, 0.5464], ["Ta", 0.7801, 0.9004, 0.0707], ["Ta", 0.1201, 0.3948, 0.2157], ["O", 0.4659, 0.5501, 0.7687], ["O", 0.2969, 0.6674, 0.606], ["O", 0.6395, 0.8041, 0.1055], ["O", 0.332, 0.2302, 0.746], ["Ta", 0.0791, 0.4472, 0.6744], ["O", 0.9785, 0.3577, 0.308], ["O", 0.4556, 0.7817, 0.8032], ["Ta", 0.7695, 0.3516, 0.6034], ["O", 0.7408, 0.2302, 0.6974], ["O", 0.6225, 0.6367, 0.9111], ["O", 0.2319, 0.4684, 0.7481], ["O", 0.6651, 0.8951, 0.904], ["La", 0.2177, 0.8843, 0.9496], ["O", 0.2378, 0.4812, 0.1237], ["O", 0.6635, 0.5688, 0.1421], ["O", 0.4711, 0.8314, 0.5721], ["O", 0.781, 0.0503, 0.0256], ["O", 0.4293, 0.8694, 0.0211], ["O", 0.15, 0.3867, 0.5403], ["O", 0.8072, 0.2736, 0.4608], ["O", 0.0491, 0.335, 0.0825], ["O", 0.0597, 0.5585, 0.2569], ["O", 0.662, 0.9932, 0.6776], ["O", 0.0571, 0.9944, 0.9023], ["O", 0.267, 0.1175, 0.0512], ["O", 0.4752, 0.4028, 0.183]]}, "structure_after_r2scan": {"lattice_angstrom": [[11.399, 0.019, 0.13], [0.019, 11.388, -0.05], [0.13, -0.05, 11.555]], "sites_fractional": [["O", 0.2859, 0.036, 0.825], ["Ta", 0.4285, 0.9233, 0.1798], ["Ta", 0.9841, 0.1023, 0.8027], ["O", 0.2661, 0.4377, 0.3429], ["Ta", 0.2626, 0.084, 0.6563], ["O", 0.882, 0.8162, 0.9881], ["O", 0.6984, 0.6837, 0.3443], ["Ta", 0.8091, 0.9057, 0.5962], ["O", 0.5523, 0.3499, 0.782], ["O", 0.0489, 0.8117, 0.3365], ["Ta", 0.521, 0.1532, 0.2976], ["O", 0.3496, 0.3425, 0.9234], ["O", 0.2572, 0.9075, 0.1762], ["O", 0.9061, 0.2158, 0.8957], ["O", 0.8911, 0.6431, 0.815], ["Ta", 0.5523, 0.7856, 0.9336], ["O", 0.2535, 0.1769, 0.5183], ["O", 0.5573, 0.6191, 0.5563], ["Ta", 0.588, 0.6889, 0.2305], ["O", 0.6291, 0.4003, 0.5241], ["O", 0.7921, 0.4282, 0.8973], ["Ta", 0.6474, 0.4039, 0.1464], ["O", 0.5076, 0.5716, 0.3365], ["O", 0.4463, 0.6429, 0.1326], ["O", 0.107, 0.1601, 0.7133], ["O", 0.4279, 0.2657, 0.374], ["O", 0.4263, 0.0574, 0.6193], ["O", 0.3868, 0.3877, 0.5883], ["O", 0.4927, 0.1296, 0.9323], ["O", 0.1154, 0.0402, 0.3598], ["Ta", 0.8511, 0.6402, 0.6562], ["O", 0.6928, 0.8889, 0.4862], ["Ta", 0.6363, 0.4761, 0.8488], ["O", 0.65, 0.243, 0.2404], ["O", 0.2686, 0.672, 0.2882], ["O", 0.729, 0.5074, 0.709], ["O", 0.4856, 0.8234, 0.2891], ["Ta", 0.5533, 0.9678, 0.5562], ["O", 0.8034, 0.56, 0.5136], ["Ta", 0.9852, 0.6911, 0.9407], ["O", 0.1895, 0.2431, 0.245], ["O", 0.721, 0.4355, 0.3137], ["O", 0.606, 0.387, 0.9927], ["O", 0.8146, 0.3455, 0.1217], ["O", 0.928, 0.3904, 0.6405], ["Ta", 0.8334, 0.2922, 0.2974], ["Ta", 0.1923, 0.0758, 0.2163], ["O", 0.0936, 0.7425, 0.0773], ["O", 0.0356, 0.3996, 0.8375], ["Ta", 0.9323, 0.3808, 0.9652], ["Ta", 0.3791, 0.3947, 0.7649], ["O", 0.8764, 0.01, 0.7193], ["Ta", 0.9597, 0.9869, 0.3126], ["O", 0.844, 0.9046, 0.215], ["O", 0.1972, 0.9405, 0.6182], ["Ta", 0.3426, 0.1729, 0.9155], ["O", 0.5714, 0.071, 0.4211], ["O", 0.9668, 0.5434, 0.0111], ["Ta", 0.2987, 0.3291, 0.4714], ["O", 0.5514, 0.0356, 0.169], ["O", 0.7412, 0.7622, 0.6745], ["O", 0.9323, 0.7833, 0.5894], ["O", 0.033, 0.5984, 0.6347], ["O", 0.366, 0.0653, 0.2698], ["Ta", 0.3696, 0.5261, 0.2229], ["Ta", 0.1215, 0.7051, 0.2326], ["O", 0.1109, 0.7423, 0.8535], ["O", 0.0535, 0.0151, 0.1563], ["La", 0.6787, 0.1213, 0.8524], ["O", 0.9045, 0.9719, 0.4686], ["Ta", 0.6519, 0.5409, 0.4391], ["Ta", 0.4451, 0.6838, 0.6585], ["O", 0.8812, 0.131, 0.2853], ["La", 0.1354, 0.771, 0.5415], ["Ta", 0.7721, 0.9077, 0.0704], ["Ta", 0.1223, 0.3941, 0.2121], ["O", 0.4664, 0.5486, 0.7685], ["O", 0.2976, 0.6656, 0.6091], ["O", 0.6336, 0.8051, 0.1057], ["O", 0.3316, 0.2291, 0.7463], ["Ta", 0.0811, 0.4476, 0.6797], ["O", 0.9801, 0.3575, 0.3043], ["O", 0.4609, 0.7818, 0.8014], ["Ta", 0.7704, 0.3546, 0.602], ["O", 0.7448, 0.2314, 0.6946], ["O", 0.6182, 0.6338, 0.9152], ["O", 0.2336, 0.4722, 0.7498], ["O", 0.6634, 0.8966, 0.9061], ["La", 0.2069, 0.894, 0.9608], ["O", 0.2449, 0.4831, 0.127], ["O", 0.6671, 0.5669, 0.1396], ["O", 0.4696, 0.8305, 0.5738], ["O", 0.7754, 0.0569, 0.0223], ["O", 0.4247, 0.867, 0.0202], ["O", 0.1519, 0.3857, 0.5455], ["O", 0.8139, 0.2776, 0.459], ["O", 0.0543, 0.3382, 0.0793], ["O", 0.0583, 0.5588, 0.2528], ["O", 0.6594, 0.9945, 0.6745], ["O", 0.0488, 0.002, 0.9005], ["O", 0.2615, 0.1105, 0.0485], ["O", 0.4788, 0.4026, 0.1866]]}, "run_times": ["r²SCAN and HSE06 on the channel in our DFT code, 2 runs (3 to 12 atoms): 8 to 30 s each on 16 vCPUs (AMD EPYC, Intel Xeon).", "melt, quench and vibrations of the glass with PET-MAD, 6 runs (102 atoms): 1,970 to 2,643 s each on 4 vCPUs (AMD EPYC).", "r²SCAN relaxation of the glass in our DFT code, 6 runs (102 atoms): 142 to 890 s each on 16 vCPUs (AMD EPYC, Intel Xeon).", "levels of the glass in our DFT code, once with HSE06 and twice with dielectric-dependent PBE0, 6 runs (102 atoms): 246 to 553 s each on 16 vCPUs (AMD EPYC).", "melt and quench of the film with PET-MAD, 16 runs (114 atoms): 677 to 2,527 s each on 4 vCPUs (AMD EPYC, Intel Xeon).", "relaxation of the sheet on the film with PET-MAD and D3, 16 runs (150 atoms): 354 to 750 s each on 4 vCPUs (AMD EPYC).", "r²SCAN+rVV10 relaxation of the stack in our DFT code, 16 runs (150 atoms): 63 to 152 s each on 16 vCPUs (AMD EPYC, Intel Xeon)."]}